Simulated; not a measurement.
{"formula": "Mn2ScS4", "space_group": "P4_1", "property": "effective masses", "method": {"name": "r²SCAN without spin–orbit coupling or phonons, as the bare bands' conductivity masses, averaged over each edge's carriers at 300 K", "program": "The DFT code and BoltzTraP2 26.3.1"}, "notes": ["A carrier's mass is the harmonic mean over directions.", "The distance to the next band is the least at one k-point, among the states within 0.1 eV of the edge.", "The moments are held in their order, which a real crystal may have lost at 300 K. Another order, even of nearly the same energy, can halve or double a heavy mass.", "The remaining notes are on the crystal's structure and ground state.", "r²SCAN can choose the wrong magnetic order, or give one to a crystal that really has none."], "caution": "Some of these results are doubtful; see the notes after them.", "structure": {"cell": {"a": 7.417, "c": 10.2}, "sites": [["Mn", "4a", 0.0072, 0.2461, 0], ["Mn", "4a", 0.2417, 0.7465, 0.1211], ["Sc", "4a", 0.2465, 0.4913, 0.7433], ["S", "4a", 0.0033, 0.7426, 0.7334], ["S", "4a", 0.0183, 0.2274, 0.7641], ["S", "4a", 0.2396, 0.4731, 0.9956], ["S", "4a", 0.2491, 0.5094, 0.4959]], "relaxed_in": "r²SCAN", "starting_structure": "a calculated one from the Alexandria database"}, "values": {"electron_mass_mₑ": 15, "electron_masses_by_direction_mₑ": {"in the ab plane": 16, "along c": 14}, "electron_density_of_states_mass_mₑ": 9.8, "effective_density_of_conduction_states_at_300_K_per_cm3": 7.7e+20, "distance_to_the_next_conduction_band_of_its_spin_eV": 0.0, "hole_mass_mₑ": 8.6, "hole_masses_by_direction_mₑ": {"in the ab plane": 18, "along c": 4.3}, "hole_density_of_states_mass_mₑ": 7.2, "effective_density_of_valence_states_at_300_K_per_cm3": 4.8e+20, "distance_to_the_next_valence_band_of_its_spin_eV": 0.0}, "ground_state": {"method": "r²SCAN", "program": "dft", "energy_above_hull_meV_per_atom": 36, "magnetic_order": "antiferromagnetic", "kind_of_order_is_decided_in_this_method": false}, "notes_on_the_results": {"notes": ["The gap of these bands, 0.56 eV, is well under HSE06's, 1.29, but HSE06 can overstate the gaps of such compounds, so either may be the nearer.", "The real crystal may be a metal, without these band edges.", "The magnetic cell is twice as large as the crystal's primitive cell. That folds the bands, so the next band can be the same one, brought from another wavevector.", "The remaining notes are on the crystal's structure and ground state.", "The crystal's relaxation began in space group P4_122 with 28 atoms in the primitive cell, and didn't keep that symmetry.", "The magnetic order is undecided, since the runs disagree on how the lowest states rank.", "Against the structure on which the magnetic orders were first compared, the lowest one's relaxation strains the crystal by up to 2.6% and shifts atoms by up to 0.14 Å.", "Without a U, the gap in r²SCAN of a compound with moments on an open d shell can be several times too narrow."], "on_the_method": {"known_error": "We have no test on magnets or on bands as narrow as its electrons' and holes', whose masses depend strongly on the functional, and whose real carriers often hop as small polarons."}}, "run_times": {"this_property": ["r²SCAN single point with band energies, 8 runs (56 atoms, 96 k-points, spin-polarised): from 89 s (bands at 1 k-point) to 21 min (bands at 160 k-points) on 16 vCPUs (Intel Xeon), summing to 78 min.", "BoltzTraP2, band interpolation and Boltzmann transport (56 atoms, 22 bands, 88 irreducible k-points): 3 s on 4 vCPUs (Intel Xeon).", "Together these used 21 vCPU-hours."]}}